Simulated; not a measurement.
{"formula": "SrAuSi3", "space_group": "I4mm", "property": "the elastic constants, and the bulk, shear and Young's moduli, in a hybrid", "method": {"name": "small strains in a hybrid, starting from the crystal as relaxed in r²SCANh", "program": "dft", "run_in": "r²SCANh", "as_run": ["The DFT code strained the relaxed crystal in r²SCANh. Its stresses are corrected for a coarse k-mesh by runs of r²SCAN. r²SCAN has next to no gap there, so a second coarse mesh checks that correction. With unscreened exchange a metal's shear constants may be further off."], "in_general": "The crystal is strained slightly along each independent direction, in the hybrid that relaxed it and its own magnetic order. Each cell's atoms are relaxed on a coarse k-mesh, and r²SCAN's change of stress on a fine one corrects for that, except in a magnetic or correlated insulator, or where a strain nearly closes r²SCAN's gap. The moduli are Hill's means at 0 K. The DFT code relaxes the crystal and each strained cell's atoms, and gives the stresses. Our own scripts combine them and fit the constants.", "caveats": ["Those differ slightly, which adds to the error of any difference between the runs, and can by itself fail a check."]}, "caution": "Some of these results are doubtful; see the notes after them.", "structure": {"cell": {"a": 4.404, "c": 9.964}, "sites": [["Sr", "2a", 0, 0, 0], ["Au", "2a", 0, 0, 0.3649], ["Si", "2a", 0, 0, 0.6179], ["Si", "4b", 0, 0.5, 0.2419]], "relaxed_in": "r²SCANh", "starting_structure": "a calculated one from the Materials Project"}, "values": {"bulk_modulus_in_GPa": 91, "shear_modulus_in_GPa": 48, "Young's_modulus_in_GPa": 122}, "notes_on_the_results": {"notes": ["The DFT code strained the relaxed crystal in r²SCANh. Its stresses are corrected for a coarse k-mesh by runs of r²SCAN. r²SCAN has next to no gap there, so a second coarse mesh checks that correction. With unscreened exchange a metal's shear constants may be further off.", "Elastic constants in GPa (atoms relaxed under strains of about 2%, x along a and y in the plane of a and b): C₁₁ = 143, C₁₂ = 69.4, C₁₃ = 61.2, C₃₃ = 153, C₄₄ = 62.8, C₆₆ = 37.5.", "A polycrystal, by Hill's mean: bulk modulus 91.5 GPa, shear modulus 47.8 GPa, Young's modulus 122 GPa, Poisson's ratio 0.28.", "With 243 k-points on the coarse mesh in place of 147, the bulk and shear moduli are 91.3 and 48.7 GPa, and single strains' stiffnesses move by up to 9%.", "Held at r²SCANh's lattice and not its own, and with its atoms relaxed, r²SCAN gives a bulk modulus of 91.4 GPa and a shear modulus of 47.0 GPa."], "on_the_method": {"caveats": ["With 243 k-points on the coarse mesh in place of 147, the bulk and shear moduli are 91.3 and 48.7 GPa, and single strains' stiffnesses move by up to 9%."]}}, "run_times": {"this_calculation": ["r²SCAN relaxation in a fixed cell for the elastic constants, 5 runs (5 atoms, 15×15×15 k-mesh): from 41 s (4 steps) to 91 s (5 steps) on 16 vCPUs, summing to 5.0 min.", "r²SCANh relaxation in a fixed cell for the elastic constants, 4 runs (5 atoms, 147 k-points): from 1.9 min to 4.8 min (both of those: 5 steps) on 16 vCPUs, summing to 14 min.", "r²SCAN single point for the elastic constants, 8 runs (5 atoms): from 7 s (147 k-points) to 9 s (243 k-points) on 4 vCPUs (AMD EPYC), summing to 65 s.", "r²SCAN single point for the elastic constants, 4 runs (5 atoms, 15×15×15 k-mesh): 14 to 32 s each on 16 vCPUs, summing to 79 s.", "r²SCANh single point for the elastic constants, 4 runs (5 atoms, 243 k-points): 57 to 97 s each on 16 vCPUs, summing to 5.2 min.", "Together these used 6.7 vCPU-hours."]}}